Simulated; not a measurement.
{"property": "capture of carriers at a defect's level", "host": "zinc-blende GaSb", "formula": "GaSb", "space_group": "F-43m", "defect": "Ni on a site of Ga", "symbol": "Ni_Ga", "level": "(-1/-2)", "series": ["Capture at the levels of Ni_Ga in zinc-blende GaSb", "Capture at the (-1/-2) level of Ni_Ga in zinc-blende GaSb, alone and with a neighbouring defect", "Capture at the (-1/-2) level of defects on a site of Ga in zinc-blende GaSb", "Capture at the (-1/-2) level of Ni on a cation's site, in several hosts"], "method": "Every value is calculated by DFT, and not measured, in our plane-wave PAW DFT code. Each is under its method's name: the screened hybrid HSE06; DD-r²SCAN, which is r²SCAN with a share of 1/ε∞ = 0.072 of unscreened exact exchange; the middle-range hybrid HISS; or plain r²SCAN, whose gap is too narrow. The cell has 216 sites, on r²SCAN's lattice, with one mean-value k-point and smooth cutoffs centred on 360 eV (HSE06 and HISS) and 480 eV (DD-r²SCAN and r²SCAN). The defect's runs and the band edges take large frozen cores for Sb. Each charge's start came from a search of many sites, shapes and spins in r²SCAN and HSE06. HSE06 relaxed those starts. To find two states that a downhill path joins, one charge's structure is then given the other charge and relaxed. Each method relaxed both states at those spins, and followed each along the line through the minima, with closed shells kept unpolarised. Lower electronic states were searched for at both minima's structures, and not at the other points. The points take a looser SCF tolerance than the default, which moved a test's energy by under 0.2 meV. Where the carrier leaves its orbital on the defect, the difference of the two curves is extended as a straight line. Levels have Kumagai and Oba's correction (Phys. Rev. B 89, 195205), and count from that method's own band edges. The ions beyond the cell are added, as a second vibration that a point charge displaces, to the relaxation energies, Huang–Rhys factors, light, barriers and cross-sections. Cross-sections follow Alkauskas, Yan and Van de Walle (Phys. Rev. B 90, 075202), on each method's anharmonic curves. All take HSE06's electron–phonon coupling with the bands within 26 meV of the edge, uncorrected for the cell's charge, and a point charge's Sommerfeld factor at HSE06's harmonic mean mass. That analysis is by our own code. There is no spin–orbit coupling, dispersion term, vibrational entropy or narrowing of the gap by vibrations.", "lab_check": {"result": "This kind missed most of the marks that were set before it was compared with measurements. Only its levels passed. The figures are HSE06's, mostly for Si, Ge and GaN, and no gate oxide or silicon nitride was checked.", "levels": "Passed in HSE06 and DD-r²SCAN, and missed in the other two. 55 of 57 were found, and missed by 0.13 eV on average (10% of the gap), and by up to 0.67. DD-r²SCAN's missed by 0.13, HISS's by 0.18 and r²SCAN's by 0.28. Differences within a host missed by 0.14 eV, which is 90% of their mean size, though those over 0.2 eV had the right sign in 93% of pairs. The only three in oxides (Ga₂O₃ and ZnO) were all about 0.4 eV too shallow (34 to 71% of their depth). HSE06's gaps of GaN and AlN are 8% too narrow, and the other hybrids' 5 to 16% too wide. Oxides' gaps may be further off.", "relaxation_energies": "Missed. 20 were too large by 0.17 eV on average (53% of the measured mean), as an offset and not a factor, and the other hybrids' were larger still. In GaN about 0.07 eV of that comes from how the measured ones are defined. Changes within a host were good to 28%, and those over 0.1 eV had the right sign in 96% of pairs. Ten phonon energies were 37% too low, largely as they leave out the ions beyond the cell.", "light": "Missed. All 16 energies were too low, by 0.45 eV on average (17%; DD-r²SCAN's missed by 12% and HISS's by 11%) and by up to 1.3 in ZnO, though changes over 0.2 eV within a host all had the right sign. Ten widths in GaN were within 11% on average, but their order was unreliable.", "cross_sections": "Missed badly. 30 of 44 got a value. The 16 that release under three times their relaxation energy were off by a median factor of 10, and by up to 10⁵. The other 14 were off by a median factor of about 6,000, and by up to 10¹⁰ or more, nearly all too low, as were all 7 at attractive centres.", "barriers": "Missed. The cross-sections' own had a value for only 11, which missed by 0.02 eV on average, or as much as their size. Of the 16 classical barriers on the curves, 8 were under 0.1 eV, and the rest were 0.12 to 2.3 eV. So a high barrier or a small cross-section here doesn't show that the real capture is slow."}, "known_error": "A random sample, of 69 levels of 25 defects, was repeated in HSE06 in a cell about twice as large, at one k-point. In gaps over 2 eV the levels moved by 0.3% of the gap on average, the relaxation energies by 1.5% of their mean and the barriers by 5% of theirs. In narrower gaps those were 1.3%, 7% and 27%, the last mostly in a few cases. Cross-sections typically moved under twofold, but at worst by over 10⁵ (in Ge). By the later, fuller set of those repeats, about one in nine distances between the minima, and one in seven Huang–Rhys factors, moved by 10% or more. Searching 26 crossings in all coordinates changed their barriers by about 20% of their mean, and lowered 5 by over 0.1 eV. In a small cell, VASP's HSE06 repeated 172 sums of the two relaxation energies to 0.3% of their mean in the wider gaps, and to 0.5% in the narrower. In one more it ended in another electronic state, and was 55% higher. A barrier that rests on an extended curve is rough. Searching 47 defects again, with three times the random moves, found a state that was over 0.1 eV lower at 5 of their 154 stable charges (3%), all in oxides.", "definitions": "Q is the mass-weighted distance along the straight line from the higher charge's minimum (x = 0) to the lower's (x = 1). A charge's relaxation energy is its energy at the other's structure above its own minimum. Its phonon energy is from the cell's curvature along Q about that minimum, and its Huang–Rhys factor counts the phonons in its relaxation. A barrier on the curves is the least classical energy at which the two states meet, with the carrier at its band's edge. Tunnelling or a crossing off the line can make a real activation energy far lower, and a repulsive centre's field adds to it. Marcus's is (released − λ)²/4λ, for the mean relaxation energy λ, where the two are within twofold. A capture is inverted if it releases more than the final charge's relaxation energy. Light's energies are vertical ones, between the level and that band's edge. They're given where they lie in the gap and both charges keep the carrier on the defect, and don't show that it glows. A width is at half height, for a Gaussian. It takes one vibration along the line for all those in the cell, and so is narrower than they would give wherever soft and stiff ones both take part. A cross-section is for direct capture by many phonons alone, into one final structure, and is the coefficient over √(3kT/m), with the density-of-states mass. It leaves out capture through excited or hydrogen-like states, other vibrations, Auger capture and light, so a real one can be far larger. The carrier is taken to be in its band, though many oxides trap holes by themselves. A host's atom between the sites, with an empty site beside it, has sometimes just swung aside by about 1 Å, with its bonds whole. A small v is a vacancy.", "notes_with_values_in_HSE06_unless_they_name_another_method": ["Some of these results are doubtful; see the notes after them."], "band_gap_eV": {"HSE06": 0.77, "DD-r²SCAN": 0.71, "HISS": 1.08, "r²SCAN": 0.42}, "level_above_valence_band_eV": {"HSE06": 0.6, "DD-r²SCAN": 0.69, "HISS": 0.65, "r²SCAN": 0.55}, "distance_between_the_minima_u½Å": {"HSE06": 2.96, "DD-r²SCAN": 2.87, "HISS": 2.74, "r²SCAN": 2.71}, "longest_move_of_an_atom_Å": {"HSE06": 0.13, "DD-r²SCAN": 0.12, "HISS": 0.13, "r²SCAN": 0.11}, "part_of_each_relaxation_energy_from_ions_beyond_the_cell_eV": 0.01, "states": [{"charge": -1, "net_spin_μB": 2, "structure_in_HSE06": "One Ni lies on a 4-fold site of Ga, with 4 Sb at 2.56 to 2.57 Å.", "relaxation_energy_eV": {"HSE06": 0.12, "DD-r²SCAN": 0.11, "HISS": 0.13, "r²SCAN": 0.09}, "phonon_energy_meV": {"HSE06": 10, "DD-r²SCAN": 10, "HISS": 12, "r²SCAN": 10}, "Huang_Rhys_factor": {"HSE06": 11.0, "DD-r²SCAN": 10.0, "HISS": 11.0, "r²SCAN": 8.6}}, {"charge": -2, "net_spin_μB": 1, "structure_in_HSE06": "One Ni lies on a 4-fold site of Ga, with 4 Sb at 2.51 to 2.57 Å.", "relaxation_energy_eV": {"HSE06": 0.11, "DD-r²SCAN": 0.1, "HISS": 0.12, "r²SCAN": 0.09}, "phonon_energy_meV": {"HSE06": 10, "DD-r²SCAN": 10, "HISS": 11, "r²SCAN": 10}, "Huang_Rhys_factor": {"HSE06": 11.0, "DD-r²SCAN": 10.0, "HISS": 10.0, "r²SCAN": 8.7}}], "electron_capture": {"reaction": "Ni_Ga(-1) + e⁻ → Ni_Ga(-2)", "centre": "repulsive", "energy_released_eV": {"HSE06": 0.16, "DD-r²SCAN": 0.02, "HISS": 0.43, "r²SCAN": -0.13}, "barrier_rests_on_an_extended_curve_in": "r²SCAN", "barrier_on_the_curves_eV": {"HSE06": 0.01, "DD-r²SCAN": 0.02, "HISS": 0.29, "r²SCAN": 0.14}, "Marcus's_barrier_eV": {"HSE06": 0.01, "DD-r²SCAN": 0.02, "HISS": 0.19, "r²SCAN": 0.13}, "emitted_light_eV": {"HSE06": 0.05, "HISS": 0.31}, "its_width_at_0_K_eV": {"HISS": 0.09}, "absorbed_light_that_frees_the_carrier_eV": {"HSE06": 0.28, "DD-r²SCAN": 0.12, "HISS": 0.56}, "no_cross_section": "No usable electron–phonon coupling was obtained."}, "hole_capture": {"reaction": "Ni_Ga(-2) + h⁺ → Ni_Ga(-1)", "centre": "attractive", "energy_released_eV": {"HSE06": 0.6, "DD-r²SCAN": 0.69, "HISS": 0.65, "r²SCAN": 0.55}, "barrier_rests_on_an_extended_curve_in": "HSE06, DD-r²SCAN, HISS and r²SCAN", "barrier_on_the_curves_eV": {"HSE06": 0.51, "DD-r²SCAN": 0.85, "HISS": 0.52, "r²SCAN": 0.67}, "Marcus's_barrier_eV": {"HSE06": 0.53, "DD-r²SCAN": 0.81, "HISS": 0.56, "r²SCAN": 0.61}, "emitted_light_eV": {"HSE06": 0.49, "DD-r²SCAN": 0.58, "HISS": 0.52}, "its_width_at_0_K_eV": {"HSE06": 0.09, "DD-r²SCAN": 0.08, "HISS": 0.09}, "absorbed_light_that_frees_the_carrier_eV": {"HSE06": 0.71, "HISS": 0.77}, "doubts_on_the_cross_section": "In HSE06 the capture releases over three times its relaxation energy, where one vibration gives far too little, and other routes usually take over. The coupling is that of one of several orbitals of nearly the same energy, so the carrier's own may differ. An attractive centre often captures much faster through its hydrogen-like states.", "direct_multiphonon_cross_section_at_300_K_cm²": {"HSE06": 3.1e-20, "DD-r²SCAN": 2.8e-24, "HISS": 1.8e-20, "r²SCAN": 7.5e-22}, "its_range_among_the_hybrids_in_decades": 4.0, "in_HSE06": {"coupling_eV_per_u½Å": 0.011, "coupling_taken_at": "Ni_Ga(-1)", "Sommerfeld_factor_at_300_K": 6.2, "coefficient_at_300_K_cm³_per_s": 5.4e-13, "cross_section_cm²": {"150 K": 3.5e-24, "450 K": 2.6e-18}, "its_activation_energy_near_300_K_eV": 0.31}}, "agreement_between_methods": {"the_level_lies": {"in the gap's upper half": "HSE06, DD-r²SCAN and HISS", "outside the gap": "r²SCAN"}, "the_lower_barrier_on_the_curves_is": {"the electron's": "HSE06, DD-r²SCAN, HISS and r²SCAN"}, "the_electron's_capture_is": {"inverted": "HSE06 and HISS", "not inverted": "DD-r²SCAN and r²SCAN"}, "the_hole's_capture_is": {"inverted": "HSE06, DD-r²SCAN, HISS and r²SCAN"}, "range_of_λ_among_the_hybrids_as_percent_of_its_mean": 15}, "atoms_in_HSE06": {"orbital_that_takes_the_carrier": "By Löwdin's projections at x = 0.5 and one k-point, which can make like atoms differ, it has 62% on Ni1 (mostly d), 8% on Sb4 (mostly p) and 8% on Sb3 (mostly p), and 4% on the half of the atoms that is furthest from the defect.", "bonds_and_near_distances_that_change_most_Å_from_-1_to_-2": ["Sb4–Ni1 2.567 → 2.514", "Sb1–Ni1 2.565 → 2.511", "Sb3–Ni1 2.567 → 2.514", "Ga3–Sb3 2.651 → 2.623", "Ga1–Sb4 2.651 → 2.623", "Sb4–Ga2 2.651 → 2.634"], "columns": "atom | place at x = 0, in Å from the defect's middle | move to x = 1, in Å | moments at x = 0 and 1, in μB | Bader charges likewise", "nearest_atoms": ["Ni1 | 0.00 0.00 0.00 | -0.01 0.01 0.13 | 1.40 0.92 | 0.22 0.02", "Sb1 | -1.48 1.48 -1.48 | 0.08 -0.08 0.05 | 0.02 0.00 | -0.46 -0.33", "Sb2 | 1.54 -1.54 -1.36 | -0.07 0.07 0.00 | 0.07 0.01 | -0.37 -0.33", "Sb3 | -1.36 -1.54 1.54 | -0.04 -0.02 -0.03 | 0.07 0.00 | -0.37 -0.34", "Sb4 | 1.54 1.36 1.54 | 0.02 0.04 -0.03 | 0.08 0.00 | -0.37 -0.34", "Ga1 | 3.08 2.96 0.09 | 0.03 0.03 0.02 | 0.01 0.00 | 0.43 0.43", "Ga2 | 0.09 2.96 3.09 | 0.04 0.01 0.00 | 0.01 0.01 | 0.43 0.43", "Ga3 | -2.96 -3.09 0.09 | -0.03 -0.03 0.02 | 0.01 0.00 | 0.43 0.43"]}, "curves_in_HSE06": {"columns": "x | Q in u½Å | the cell's energy in eV above its own minimum, of Ni_Ga(-1) | of Ni_Ga(-2). Brackets mark a point that the curve leaves out, as one charge's electrons are changing their state there or before it, and a dash one that wasn't obtained.", "points": ["-4.80 | -14.22 | 2.580 | 3.230", "-3.50 | -10.38 | 1.393 | 1.999", "-2.31 | -6.85 | 0.605 | 1.099", "-1.14 | -3.37 | 0.143 | 0.463", "0.00 | 0.00 | 0.000 | 0.103", "0.25 | 0.74 | 0.007 | 0.058", "0.50 | 1.48 | 0.028 | 0.026", "0.75 | 2.22 | 0.062 | 0.006", "1.00 | 2.96 | 0.110 | 0.000", "2.16 | 6.39 | (0.359) | 0.143", "3.36 | 9.97 | – | 0.602", "4.60 | 13.64 | – | 1.395", "5.93 | 17.57 | – | 2.601"]}, "host_crystal": {"primitive_cell_Å": ["3.0663 -3.0663 0.0000", "-3.0662 0.0000 -3.0659", "3.0663 3.0663 0.0000"], "supercell_matrix": [[3, 6, 3], [3, 0, 3], [3, 0, -3]], "nearest_image_Å": 18.4, "means_over_directions_in_HSE06": {"optical_permittivity": 13.98, "static_permittivity": 15.2, "mean_longitudinal_optical_phonon_meV": 29}, "masses_of_one_band_and_valley_in_HSE06": {"electron": {"density_of_states": 0.035, "harmonic_mean": 0.035}, "hole": {"density_of_states": 0.45, "harmonic_mean": 0.082}}}, "notes_on_the_results": {"notes_with_values_in_HSE06_unless_they_name_another_method": ["In r²SCAN the level lies outside the gap, so one of the two charges would give up its carrier to a band.", "In this host bonds that should be equal can come out slightly unequal. "]}, "run_times": ["HSE06 relaxation and search for lower electronic states in our DFT code, 3 runs (216 atoms): 104 to 123 s each on one H100.", "HSE06 in our DFT code: both charges' relaxations, the points of both curves, and the searches for lower electronic states (216 atoms): 878 s on one H100.", "HSE06 relaxation of the perfect supercell, and band edges in the primitive cell, in our DFT code (216 atoms): 16 s on one H100.", "HSE06 electron–phonon couplings with the band edges in our DFT code (216 atoms): 599 s on one H100.", "DD-r²SCAN in our DFT code: both charges' relaxations, the points of both curves, and the searches for lower electronic states (216 atoms): 1,220 s on one H100.", "DD-r²SCAN relaxation of the perfect supercell, and band edges in the primitive cell, in our DFT code (216 atoms): 20 s on one H100.", "HISS in our DFT code: both charges' relaxations, the points of both curves, and the searches for lower electronic states (216 atoms): 1,095 s on one H100.", "HISS relaxation of the perfect supercell, and band edges in the primitive cell, in our DFT code (216 atoms): 26 s on one H100.", "r²SCAN in our DFT code: both charges' relaxations, the points of both curves, and the searches for lower electronic states (216 atoms): 6,401 s on 32 vCPUs (Intel Xeon 6975P-C).", "r²SCAN relaxation of the perfect supercell, and band edges in the primitive cell, in our DFT code (216 atoms): 95 s on 32 vCPUs (AMD EPYC 9755)."]}